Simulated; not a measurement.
{"formula": "Ag2HgGeS4", "space_group": "I-42m", "property": "orbital make-up of the electronic states", "method": {"name": "r²SCAN, with Löwdin's projections of the states", "program": "our DFT code", "known_error": "In our tests on 61 crystals, our DFT code and VASP agreed within 0.05 eV on a centre and 1 point on a share nine times in ten, but another choice of orbitals often changes a share by 10 to 60% of itself, and typically moves a centre by 0.1 eV, or by 0.3 for an early metal's d and 0.7 for a metal's p."}, "notes": ["Our DFT code projects the states on free atoms' orbitals, made orthogonal by Löwdin's method, and our own script averages over energy, so counts and shares are approximate.", "A shell's centre is the mean energy of the middle 80% of its filled states, over all its element's atoms, and its marks are the means around their 10% and 90% points. Its count includes its share of the bonds, so a formally empty shell has one too.", "Energies are from the valence-band top, and states are counted down to −12 eV, or −17 for Hg 5d, Ge 4s, Ge 4p and S 3p. A shell may have gaps between its marks, so its centre is a mean and needn't be a level. Weight in a distant band can pull a mark far out, and the centre too.", "The shares of the highest filled and the lowest empty state are means over any states that are degenerate with them. Those within 0.3 eV can differ, since a flatter band nearby can outweigh that state.", "These states are calculated without spin–orbit coupling, which would split Hg 5d.", "The remaining notes are on the crystal's structure and ground state.", "r²SCAN puts Cu's and Ag's filled d levels too high, so such a compound's gap is typically 0.6 to 1.1 eV too narrow, and can close."], "caution": "Some of these results are doubtful; see the notes after them.", "values": {"filled_shells": {"Ag 4d": {"electrons_per_atom": 9.8, "centre_eV": -3.08, "lower_mark_eV": -4.4, "upper_mark_eV": -1.2}, "Hg 5d": {"electrons_per_atom": 10.0, "centre_eV": -6.76, "lower_mark_eV": -7.1, "upper_mark_eV": -5.3}, "Ge 4s": {"electrons_per_atom": 1.2, "centre_eV": -10.62, "lower_mark_eV": -14.6, "upper_mark_eV": -6.3}, "Ge 4p": {"electrons_per_atom": 2.1, "centre_eV": null, "lower_mark_eV": null, "upper_mark_eV": -2.3}, "S 3p": {"electrons_per_atom": 4.8, "centre_eV": -3.12, "lower_mark_eV": -6.2, "upper_mark_eV": -0.6}}, "shares_within_0.3_eV_of_the_valence_band_top_percent": {"S 3p": 68, "Ag 4d": 27, "Hg 5d": 1, "Ge 4p": 1, "the rest": 3}, "shares_within_0.3_eV_of_the_conduction_band_bottom_percent": {"S 3p": 23, "Ge 4s": 9, "Ag 4d": 4, "Hg 5d": 1, "the rest": 64}, "shares_of_the_highest_filled_state_percent": {"S 3p": 69, "Ag 4d": 28, "Hg 5d": 1, "the rest": 2}, "shares_of_the_lowest_empty_state_percent": {"S 3p": 13, "Ge 4s": 10, "Ag 4d": 2, "the rest": 75}}, "structure": {"cell": {"a": 5.627, "c": 11.701}, "sites": [["Ag", "4d", 0, 0.5, 0.25], ["Hg", "2a", 0, 0, 0], ["Ge", "2b", 0, 0, 0.5], ["S", "8i", 0.2232, 0.2232, 0.3837]], "relaxed_in": "r²SCAN", "starting_structure": "a calculated one from the Alexandria database"}, "ground_state": {"method": "r²SCAN", "program": "our DFT code", "energy_above_hull_meV_per_atom": 11, "magnetic_order": "none"}, "notes_on_the_results": {"notes": ["Part of Ge 4p lies far down, among the s bands, which pull its lower mark down to −13.2 eV, and can pull its centre too, which comes out at −6.87 eV, so neither is given as a value.", "The rest of the states lies in shells that aren't named, such as most elements' outer s, or in no orbital, as between the atoms. At the conduction-band bottom it is so large that the named shells are a poor description. Most metals' empty p shells aren't projected on, so their neighbours' counts and shares take in part of that weight.", "The remaining notes are on the crystal's structure and ground state.", "The crystal lies 11 meV per atom above another structure of this formula, one from the Materials Project in space group Pc."]}, "run_times": {"this_property": ["Our DFT code, r²SCAN single point with density of states (8 atoms, 6×6×6 k-mesh, 11×11×11 k-mesh for the density of states): 14 s on 16 vCPUs (AMD EPYC)."]}}